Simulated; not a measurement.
{"formula": "AgMnNpS4", "space_group": "Imma", "property": "band gap", "method": {"name": "HSE06, without phonons or spin–orbit coupling", "program": "dft", "known_error": "In our tests HSE06 left no gap in two magnets that are measured to have one of about 1 eV or more."}, "notes": ["The calculation keeps the crystal's symmetry, so it could miss a gap that needs orbitals or charges to order, or atoms to pair.", "The remaining notes are on the crystal's structure and ground state.", "A partly filled 5f shell has several states in r²SCAN, and a calculation can end in one that is up to 0.1 eV per atom above the lowest, with another gap and another ranking of the magnetic orders.", "The ground state's moments on neptunium are the spins alone, without the orbital moments that spin–orbit coupling brings. The real moments on neptunium, and their order, may be quite different, or they may vanish.", "r²SCAN puts the filled 5f levels of neptunium too high and the empty ones too low, which can close a gap.", "Without a U, r²SCAN can turn an insulating sulfide or selenide with moments into a metal, as r²SCAN did GaV₄S₈ in our tests, though most such metals had no gap in HSE06 either.", "r²SCAN can give a metal moments that are too large, or that the real one lacks, and can choose the wrong order."], "structure": {"cell": {"a": 7.545, "b": 8.123, "c": 10.035}, "sites": [["Ag", "4e", 0, 0.25, 0.6645], ["Mn", "4c", 0.25, 0.25, 0.25], ["Np", "4a", 0, 0, 0], ["S", "8h", 0, 0.0425, 0.2608], ["S", "8i", 0.2383, 0.25, 0.0102]], "relaxed_in": "r²SCAN", "starting_structure": "a calculated one from the Alexandria database"}, "values": {"band_gap_eV": 0.0}, "ground_state": {"method": "r²SCAN", "program": "dft", "energy_above_hull_meV_per_atom": 24, "band_gap_eV": 0.0, "magnetic_order": "antiferromagnetic"}, "notes_on_the_results": {"notes": ["The valence and conduction bands overlap, by at least 0.09 eV."]}, "run_times": {"this_property": ["HSE06 single point with band energies, with its SCF unconverged, 6 runs (28 atoms, 30 k-points, bands at 11 k-points, spin-polarised): 4.8 to 31 min each on 32 vCPUs, summing to 76 min.", "PBEsol+U single point, 3 runs (28 atoms, 4 k-points, spin-polarised): 12 to 30 s each on 4 vCPUs (AMD EPYC), summing to 68 s.", "PBEsol+U search for the lowest filling of the orbitals (28 atoms, 4 k-points, spin-polarised, light settings): 3.0 min on 4 vCPUs (AMD EPYC).", "HSE06 single point with band energies (28 atoms, 30 k-points, bands at 11 k-points, spin-polarised): 32 min on 32 vCPUs (Intel Xeon).", "Together these used 58 vCPU-hours."]}}